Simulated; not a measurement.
{"formula": "MgCd4S5", "space_group": "I-4", "property": "point defect", "of": {"defect": "Cd on Mg's site"}, "method": {"name": "HSE06 supercell at one k-point, with the atoms held where r²SCAN+rVV10 left them after a search in PBEsol, and corrected for its size", "program": "VASP 6.6.1, with our DFT code for the band gap and the permittivities, and pydefect 0.10.1 for the correction"}, "notes": ["Charges from +2 to −2 were calculated, in a supercell of 50 atoms whose images lie 10.9 Å apart. There, at one mean-value k-point, away from Γ, VASP relaxed 16 defect structures with PBEsol, and then, with r²SCAN+rVV10, the best at each charge that the defect held. A relaxation stops, often at its first step in the second functional, once it is predicted to gain under 4 meV more in the first or 8 meV in the second, and that gain is counted. One that runs out of steps may have up to 50 meV left. The size correction (after Kumagai and Oba) uses a static permittivity of 8.2.", "VASP then ran HSE06 on one of the defect's structures and on the perfect cell, with the atoms held. Those are the states that were stable in r²SCAN or might become so, and the hybrid hasn't tested any other charge. The valence-band top is the perfect cell's highest level, moved by r²SCAN's step from its k-point to the true top, and the gap of 2.6 eV is HSE06's by our DFT code.", "An electron that might trap itself beside it wasn't sought. Only the nearest neighbours are listed, so longer bonds may be left out.", "The remaining notes are on the crystal's structure and ground state.", "The gap in r²SCAN+rVV10 is typically 20 to 30% too narrow, by our tests."], "caution": "Some of these results are doubtful; see the notes after them.", "structure": {"cell": {"a": 9.181, "c": 5.81}, "sites": [["Mg", "2a", 0, 0, 0], ["Cd", "8g", 0.1005, 0.2981, 0.5008], ["S", "2c", 0, 0.5, 0.25], ["S", "8g", 0.0966, 0.8053, 0.7585]], "relaxed_in": "r²SCAN+rVV10", "starting_structure": "a calculated one, made by putting other elements into a structure from the Materials Project or the Crystallography Open Database and relaxing it with the learned potential PET-OMat"}, "values": {"host_band_gap_eV": 2.58, "stable_charges": [0], "transition_levels": []}, "ground_state": {"method": "r²SCAN+rVV10", "program": "our DFT code", "energy_above_hull_meV_per_atom": 14, "magnetic_order": "none"}, "notes_on_the_results": {"notes": ["The defect is neutral at every Fermi level, with no level found in the gap. No positive state was found to be stable in the gap. No negative state was found to be stable in the gap.", "Counting from the valence-band top, the study from r²SCAN+rVV10's energies, in the same gap, has no level in the gap.", "At a charge of 0, it has 4 S at 2.53 Å, where Mg had 4 S at 2.44 Å.", "HSE06 often makes so wide a gap too narrow, by a few tenths of an eV or, in the widest, by over 2 eV, so levels may lie further from one edge or both than is given, and one just inside the true gap may be missed."], "on_the_method": {"known_error": "This sort of defect wasn't checked systematically, but donors' levels deeper than 0.1 eV were 0.3 eV from measured ones on average, and anion vacancies' 0.5 eV."}}, "run_times": {"this_property": ["Our DFT code, r²SCAN single point, 2 runs (10 atoms): 8 s (45 k-points) and 16 s (160 k-points) on 4 vCPUs (AMD EPYC).", "Our DFT code, r²SCAN single point with band energies, 2 runs (10 atoms, 45 k-points): 8 s (bands at 3 k-points) and 15 s (bands at 42 k-points) on 4 vCPUs (AMD EPYC).", "Our DFT code, HSE06 single point (10 atoms, 45 k-points): 36 s on 16 vCPUs (AMD EPYC).", "Our DFT code, r²SCAN single point with band energies (10 atoms, 5×5×5 k-mesh, bands at 4 k-points): 12 s on 4 vCPUs (AMD EPYC).", "Our DFT code, r²SCAN DFPT Γ-point phonons, permittivity and Born charges with their ground state (10 atoms, 81 k-points, further k-points of its own for the field's response): 50 s on 16 vCPUs (AMD EPYC).", "pydefect, finite-size charge corrections, 13 runs: 2 to 4 s each on 4 vCPUs (AMD EPYC), summing to 31 s.", "Its runs, timed or not, include those on the perfect crystal, and the semilocal search for the defect's structures."]}}